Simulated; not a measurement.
{"formula": "Ir2HfSi", "space_group": "Cmcm", "property": "relaxed structure and formation energy", "method": {"name": "r²SCAN", "program": "dft", "known_error": "On alloys and other crystals with few anions or none in our tests, it missed measured formation enthalpies by 0.05 eV per atom and volumes by 1.5% on average. Its competing phases and elements may have used any of our builds. Put on one zero, their energies agreed within 0.13 meV per atom in nine of ten, but about one magnetic run in fifty ended in another state."}, "notes": ["A learned potential took the relaxation's first steps, and DFT finished it. No distortion of lower symmetry was looked for, except any that an order of spins or orbitals brings, so the crystal may be unstable against one.", "The values with spin–orbit coupling rest on a further run, with no atom moved. All the others leave it out.", "The hull is built from a list of measured and predicted phases of these elements, in the same method. Most of those were relaxed by a learned potential and then loosely by DFT, which in a few left the potential's cell as it was.", "In our tests the cohesive energies of 22 transition metals missed by 0.4 eV per atom on average, and a compound carries its elements' errors in proportion.", "The states at the Fermi level are averaged over about 0.1 eV.", "The formation energy is relative to fcc Ir, hcp Hf and diamond Si.", "Our list of phases has no other structure of this formula, so none was compared."], "structure": {"cell": {"a": 3.679, "b": 9.636, "c": 6.909}, "sites": [["Ir", "8f", 0, 0.1385, 0.0467], ["Hf", "4c", 0, 0.4437, 0.25], ["Si", "4c", 0, 0.7262, 0.25]], "relaxed_in": "r²SCAN", "before_relaxation": {"source": "a calculated one from the Open Quantum Materials Database", "space_group": "Cmcm", "cell": {"a": 3.692, "b": 9.711, "c": 6.961}, "sites": [["Ir", "8f", 0, 0.1377, 0.0467], ["Hf", "4c", 0, 0.4446, 0.25], ["Si", "4c", 0, 0.7269, 0.25]]}}, "values": {"formation_energy_eV_per_atom": -0.996, "energy_above_hull_meV_per_atom": 23, "cohesive_energy_eV_per_atom": 7.32, "band_gap_eV": 0.0, "states_at_fermi_level_per_eV_per_atom": 0.57, "unenhanced_sommerfeld_coefficient_mJ_per_K2_per_mol_of_atoms": 1.35, "density_g_per_cm3": 16.03, "volume_Å3_per_atom": 15.31, "magnetic_order": "none", "formation_energy_with_spin_orbit_eV_per_atom": -0.989, "band_gap_with_spin_orbit_eV": 0.0, "states_at_fermi_level_with_spin_orbit_per_eV_per_atom": 0.61, "dimensions_of_bonding": 3, "is_polar": false, "nearest_neighbours_Å": {"Ir–Si": 2.43, "Hf–Si": 2.72}, "neighbours": {"Ir": "3 Si (1 at 2.43 and 2 at 2.46 Å), 4 Ir (1 at 2.75, 1 at 2.81 and 2 at 2.90 Å) and 5 Hf (2 at 2.87, 2 at 2.98 and 1 at 3.26 Å)", "Hf": "3 Si (1 at 2.72 and 2 at 2.79 Å), 10 Ir (4 at 2.87, 4 at 2.98 and 2 at 3.26 Å) and 4 Hf (2 at 3.62 and 2 at 3.68 Å)", "Si": "6 Ir (2 at 2.43 and 4 at 2.46 Å) and 3 Hf (1 at 2.72 and 2 at 2.79 Å)"}, "shortest_distances_of_other_pairs_Å": {"Si–Si": 3.68}, "lowest_mixture_of_other_formulas": [{"formula": "Hf3Ir7Si4", "space_group": "C2/m", "share_of_atoms": 0.583, "formation_energy_eV_per_atom": -1.008, "structure_is_by_analogy": true}, {"formula": "HfIrSi", "space_group": "Pnma", "share_of_atoms": 0.25, "formation_energy_eV_per_atom": -1.16, "structure_is_by_analogy": true}, {"formula": "HfIr3", "space_group": "Pm-3m", "share_of_atoms": 0.167, "formation_energy_eV_per_atom": -0.848, "structure_is_from": "the Materials Project"}], "energy_above_that_mixture_meV_per_atom": 23}, "notes_on_the_results": {"notes": ["The relaxed crystal is itself among the listed phases, one from OQMD.", "No lower state came from starting with parallel or opposed spins."]}, "run_times": {"relaxation_and_ground_state": ["The learned potential PET-MAD, first guess at the structure, which DFT may not use (8 atoms): 14 s on 4 vCPUs (AMD EPYC).", "r²SCAN single point, 9 runs (8 atoms): from 7 s (300 k-points, light settings) to 27 s (300 k-points, spin-polarised, light settings) on 4 vCPUs, summing to 2.4 min.", "r²SCAN single point, 2 runs (16 atoms, 150 k-points, spin-polarised, light settings): 12 to 17 s each on 16 vCPUs.", "r²SCAN relaxation (8 atoms, 324 k-points, 7 steps): 21 s on 4 vCPUs (AMD EPYC).", "r²SCAN single point with band energies (8 atoms, 384 k-points, bands at 295 k-points): 29 s on 4 vCPUs (Intel Xeon 6975P-C).", "r²SCAN single point with density of states (8 atoms, 144 k-points, 1,152-point k-mesh for the density of states): 11 s on 4 vCPUs (AMD EPYC).", "r²SCAN+SOC single point with density of states (8 atoms, 144 k-points, 1,152-point k-mesh for the density of states): 3 s on one H100 GPU.", "Together these used 22 vCPU-minutes and 3 s of an H100."]}}